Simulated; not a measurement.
{"formula": "AgFeO2", "space_group": "R-3m", "property": "orbital make-up of the electronic states", "method": {"name": "r²SCAN+U (U = 2.5 eV on Fe), with Löwdin's projections of the states", "program": "our DFT code", "known_error": "In our tests on eleven compounds of Cr to Ni, VASP's U, which acts on other orbitals than our DFT code's, gave the d states 1 to 9 points more of the valence edge, in one made the lowest empty state another band's, and moved the d states' centre up by up to 0.4 eV and the anion's p down by up to 0.6 in the five where those were compared, while another choice of orbitals often changes a share by 10 to 60% of itself."}, "notes": ["Our DFT code projects the states on free atoms' orbitals, made orthogonal by Löwdin's method, and our own script averages over energy, so counts and shares are approximate.", "A shell's centre is the mean energy of the middle 80% of its filled states, over all its element's atoms, and its marks are the means around their 10% and 90% points. Its count includes its share of the bonds, so a formally empty shell has one too.", "What a shell has below the lowest energy that is counted, as in the 2s bands of N, O and F, is left out, so its count can be short.", "Energies are from the valence-band top, and states are counted down to −12 eV. A shell may have gaps between its marks, so its centre is a mean and needn't be a level. Weight in a distant band can pull a mark far out, and the centre too.", "The U lowers the filled states of the shell that it acts on and raises the empty ones, so these figures depend on its size.", "The shares of the highest filled and the lowest empty state are means over any states that are degenerate with them. Those within 0.3 eV can differ, since a flatter band nearby can outweigh that state.", "The rest of the states lies in shells that aren't named, such as most elements' outer s, or in no orbital, as between the atoms. Most metals' empty p shells aren't projected on, so their neighbours' counts and shares take in part of that weight.", "The remaining notes are on the crystal's structure and ground state.", "In our tests on oxides, the gap in r²SCAN with a U missed measured ones by 0.5 eV on average, and was about as often too wide as too narrow.", "r²SCAN+U can choose the wrong magnetic order, or give one to a crystal that really has none."], "caution": "The crystal's structure or ground state is in some doubt; see the notes after the results.", "structure": {"cell": {"a": 3.043, "c": 18.672}, "sites": [["Ag", "3a", 0, 0, 0], ["Fe", "3b", 0, 0, 0.5], ["O", "6c", 0, 0, 0.1118]], "relaxed_in": "r²SCAN+U (U = 2.5 eV on Fe)", "starting_structure": "a measured one from the Crystallography Open Database"}, "values": {"filled_shells": {"Ag 4d": {"electrons_per_atom": 9.7, "centre_eV": -3.27, "lower_mark_eV": -4.8, "upper_mark_eV": -1.6}, "Fe 3d": {"electrons_per_atom": 5.6, "centre_eV": -6.26, "lower_mark_eV": -7.7, "upper_mark_eV": -2.4}, "O 2p": {"electrons_per_atom": 5.2, "centre_eV": -3.52, "lower_mark_eV": -6.4, "upper_mark_eV": -1.0}}, "shares_within_0.3_eV_of_the_valence_band_top_percent": {"O 2p": 45, "Ag 4d": 38, "Fe 3d": 9, "the rest": 8}, "shares_within_0.3_eV_of_the_conduction_band_bottom_percent": {"Fe 3d": 81, "O 2p": 5, "Ag 4d": 3, "the rest": 11}, "shares_of_the_highest_filled_state_percent": {"O 2p": 44, "Ag 4d": 41, "Fe 3d": 6, "the rest": 9}, "shares_of_the_lowest_empty_state_percent": {"Fe 3d": 49, "Ag 4d": 12, "O 2p": 4, "the rest": 35}}, "ground_state": {"method": "r²SCAN+U", "program": "our DFT code", "energy_above_hull_meV_per_atom": 0, "magnetic_order": "antiferromagnetic"}, "notes_on_the_results": {"notes": ["The remaining notes are on the crystal's structure and ground state.", "In its magnetic order, a distortion strains the crystal by up to 0.2%, which is averaged out in the structure that is given."]}, "run_times": {"this_property": ["Our DFT code, r²SCAN+U single point with density of states (16 atoms, 9×9×9 k-mesh, 19×19×19 k-mesh for the density of states, spin-polarised): 7.1 min on 16 vCPUs (Intel Xeon)."]}}